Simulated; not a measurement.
{"material": "amorphous Hf₀.₇Ti₀.₃O₂ on Ge", "family": "amorphous insulators on silicon, germanium and other cubic channels", "design": {"channel": "Ge", "host": "Hf", "guest": "Ti", "share": 0.3, "nitrogen": 0}, "what": "one periodic stack of amorphous Hf₀.₇Ti₀.₃O₂ and Ge(001), with two interfaces", "formula": "Hf28Ti12Ge88O96", "method": "A stack is periodic, with two abrupt interfaces on Ge(001), and has no native oxide, interlayer, hydrogen or fixed charge. The insulator has just enough extra anions to take the electrons of the faces' cut bonds. The insulator was melted and quenched between the faces by the learned potential PET-MAD, with every mass set to 25 u, under restraints that keep the channel whole, its back bonds free of anions, the anions apart and the film unpolarised. Then r²SCAN relaxed it for up to about eight steps at one k-point, with the channel's inner planes held, and lined up the two sides by the potentials at their atoms. The insulator's edges are medians over 6 cells of the glass alone, which PET-MAD quenched and r²SCAN relaxed. They are from PBE0 with 1/ε∞ of exact exchange, in one snapshot of PET-MAD's zero-point and 300 K vibrations. The channel's edges are HSE06's at r²SCAN's lattice, with the valence edge raised as spin–orbit coupling raises r²SCAN's. The code is our DFT code, but for the channel's lattice and spin–orbit shift and the glass's ε∞, which are VASP's.", "check_against_measurements": {"summary": "This method failed its check, against internal photoemission from one group on 12 channels and photoemission from seven groups on silicon. Between channels, a change in the insulator's conduction edge over the channel's valence edge was 0.68 eV off (root mean square), where 0.5 was allowed and predicting no change gives 0.70. A change of insulator was 0.69 eV off for electrons, against 0.64, and 0.87 for holes, against 0.92. Without silica, both were about twice as far off as predicting no change. Against internal photoemission, the conduction edges of insulators other than silica lay 0.5 eV too low on silicon, on average, and 0.5 eV too high on germanium. Barriers for holes were 0.7 eV too high on average, and Al₂O₃'s and HfO₂'s on silicon 0.9 to 2.3 eV too high. Nine of the alloy channels weren't compared, SiGe among them. The channel's gap, which the barrier for electrons subtracts, is unchecked, as are the density, the permittivity and the bonds.", "properties": {}}, "caveats": ["The potential feels no long-range field, and it sets where the ions near the interface end up, and so the interface's dipole. Melting eight pairs again in r²SCAN moved their mean barriers by up to 0.7 eV, and the standard errors leave that out.", "A stack has a gap if r²SCAN gives it over 0.3 eV at its one k-point. The others are averaged in, and the mean is unsound if they are the majority.", "By our own rule, a cell is partly crystallised if its cations' strongest Bragg peak is over half a perfect crystal's. Glassy ones have 0.15 to 0.4 of it, and some lie between.", "The hybrid's gaps of these glasses can miss those of real films by about 2 eV either way. Silica's is 9.9 eV against a measured 8.9 (Afanas'ev and Stesmans, 2000)."], "against_photoemission": "This very pair wasn't compared. In the check's HfO₂ on Ge, the insulator's conduction edge over the channel's valence edge is 0.52 eV above one group's measured value, and the barrier for holes is within 0.1 eV of what follows from that group's gap of the insulator. This design may miss by another amount.", "this_stack": {"electron_barrier_ev": 2.054, "hole_barrier_ev": 2.619, "r2scan_gap_at_one_k_point_ev": 0.27}, "mean_of_all_stacks": {"electron_barrier_ev": 1.881, "hole_barrier_ev": 2.792, "percent_with_a_gap": 90.0}, "partly_crystallised": false, "strongest_bragg_peak_of_the_cations": 0.24, "mean_atom_of_the_channel_faces": {"bonds_to_insulator_anions": 2.0, "bonds_to_insulator_cations": 0.0, "bonds_along_the_face": 0.0, "share_with_under_four_bonds": 0.062}, "largest_force_left_ev_angstrom": 0.287, "quench_ps": 13.8, "structure_from_learned_potential": {"lattice_angstrom": [[11.361, 0.0, 0.0], [0.0, 11.361, 0.0], [0.0, 0.0, 30.998]], "sites_fractional": [["Ge", 0.9877, 0.9836, 0.4498], ["Ge", 0.2733, 0.2751, 0.4642], ["Ge", 0.9951, 0.4889, 0.4603], ["Ge", 0.2665, 0.7894, 0.4573], ["Ge", 0.4759, 0.9985, 0.4557], ["Ge", 0.7717, 0.2879, 0.4613], ["Ge", 0.4856, 0.4933, 0.4624], ["Ge", 0.7843, 0.7708, 0.4591], ["Ge", 0.1315, 0.3769, 0.4153], ["Ge", 0.3684, 0.1352, 0.4114], ["Ge", 0.127, 0.8768, 0.4057], ["Ge", 0.3752, 0.633, 0.4166], ["Ge", 0.6276, 0.3883, 0.4145], ["Ge", 0.8712, 0.1358, 0.4148], ["Ge", 0.6272, 0.877, 0.4175], ["Ge", 0.8842, 0.6273, 0.4126], ["Ge", 0.0039, 0.2532, 0.3686], ["Ge", 0.2524, 0.0064, 0.3648], ["Ge", 0.0023, 0.7476, 0.3647], ["Ge", 0.2521, 0.505, 0.3689], ["Ge", 0.5045, 0.256, 0.3684], ["Ge", 0.7486, 0.0035, 0.3692], ["Ge", 0.5034, 0.7521, 0.3693], ["Ge", 0.7536, 0.5055, 0.3675], ["Ge", 0.125, 0.125, 0.3207], ["Ge", 0.375, 0.375, 0.3207], ["Ge", 0.125, 0.625, 0.3207], ["Ge", 0.375, 0.875, 0.3207], ["Ge", 0.625, 0.125, 0.3207], ["Ge", 0.875, 0.375, 0.3207], ["Ge", 0.625, 0.625, 0.3207], ["Ge", 0.875, 0.875, 0.3207], ["Ge", 0.0, 0.0, 0.2749], ["Ge", 0.25, 0.25, 0.2749], ["Ge", 0.0, 0.5, 0.2749], ["Ge", 0.25, 0.75, 0.2749], ["Ge", 0.5, 0.0, 0.2749], ["Ge", 0.75, 0.25, 0.2749], ["Ge", 0.5, 0.5, 0.2749], ["Ge", 0.75, 0.75, 0.2749], ["Ge", 0.125, 0.375, 0.2291], ["Ge", 0.375, 0.125, 0.2291], ["Ge", 0.125, 0.875, 0.2291], ["Ge", 0.375, 0.625, 0.2291], ["Ge", 0.625, 0.375, 0.2291], ["Ge", 0.875, 0.125, 0.2291], ["Ge", 0.625, 0.875, 0.2291], ["Ge", 0.875, 0.625, 0.2291], ["Ge", 0.0, 0.25, 0.1833], ["Ge", 0.25, 0.0, 0.1833], ["Ge", 0.0, 0.75, 0.1833], ["Ge", 0.25, 0.5, 0.1833], ["Ge", 0.5, 0.25, 0.1833], ["Ge", 0.75, 0.0, 0.1833], ["Ge", 0.5, 0.75, 0.1833], ["Ge", 0.75, 0.5, 0.1833], ["Ge", 0.125, 0.125, 0.1374], ["Ge", 0.375, 0.375, 0.1374], ["Ge", 0.125, 0.625, 0.1374], ["Ge", 0.375, 0.875, 0.1374], ["Ge", 0.625, 0.125, 0.1374], ["Ge", 0.875, 0.375, 0.1374], ["Ge", 0.625, 0.625, 0.1374], ["Ge", 0.875, 0.875, 0.1374], ["Ge", 0.0064, 0.994, 0.0902], ["Ge", 0.245, 0.2527, 0.091], ["Ge", 0.9999, 0.5011, 0.0891], ["Ge", 0.2488, 0.7496, 0.091], ["Ge", 0.5036, 0.9972, 0.0931], ["Ge", 0.7568, 0.2386, 0.0899], ["Ge", 0.5018, 0.4988, 0.0918], ["Ge", 0.7579, 0.7396, 0.0914], ["Ge", 0.1257, 0.3773, 0.0417], ["Ge", 0.3721, 0.1207, 0.0512], ["Ge", 0.1151, 0.8583, 0.0426], ["Ge", 0.3718, 0.6195, 0.0471], ["Ge", 0.6289, 0.371, 0.0492], ["Ge", 0.8827, 0.1073, 0.0414], ["Ge", 0.6301, 0.8664, 0.0509], ["Ge", 0.8862, 0.6311, 0.0402], ["Ge", 0.9788, 0.2651, 0.9971], ["Ge", 0.2646, 0.9818, 0.0063], ["Ge", 0.027, 0.726, 0.9795], ["Ge", 0.25, 0.5099, 0.9953], ["Ge", 0.4784, 0.2634, 0.0089], ["Ge", 0.744, 0.9755, 0.9982], ["Ge", 0.488, 0.7616, 0.0058], ["Ge", 0.7662, 0.4773, 0.0026], ["O", 0.1037, 0.8107, 0.7756], ["O", 0.2941, 0.8405, 0.6924], ["O", 0.0016, 0.2374, 0.9421], ["O", 0.3938, 0.8867, 0.9924], ["Ti", 0.6955, 0.6819, 0.7299], ["Hf", 0.3905, 0.3597, 0.922], ["Hf", 0.0489, 0.9609, 0.8002], ["Hf", 0.4445, 0.5554, 0.7241], ["O", 0.7133, 0.6531, 0.886], ["O", 0.1803, 0.7804, 0.5941], ["O", 0.7293, 0.6116, 0.7783], ["Hf", 0.8294, 0.0176, 0.8559], ["O", 0.711, 0.2713, 0.5132], ["O", 0.4051, 0.4764, 0.7767], ["O", 0.8371, 0.5013, 0.5598], ["O", 0.9862, 0.7475, 0.5474], ["Ti", 0.0155, 0.9926, 0.6815], ["Hf", 0.0996, 0.1313, 0.5979], ["O", 0.7836, 0.2971, 0.7196], ["O", 0.5031, 0.49, 0.9003], ["O", 0.8545, 0.3559, 0.9845], ["O", 0.1608, 0.0155, 0.6477], ["O", 0.08, 0.8249, 0.6791], ["O", 0.0497, 0.2984, 0.5784], ["O", 0.8802, 0.8879, 0.6695], ["Ti", 0.7307, 0.3727, 0.5594], ["O", 0.3008, 0.518, 0.9404], ["O", 0.6468, 0.098, 0.8501], ["O", 0.8697, 0.0819, 0.7061], ["O", 0.484, 0.7905, 0.8718], ["Hf", 0.3094, 0.1711, 0.8473], ["O", 0.2317, 0.2601, 0.5184], ["O", 0.6925, 0.1275, 0.6536], ["O", 0.5669, 0.2973, 0.762], ["O", 0.0817, 0.033, 0.734], ["O", 0.6288, 0.9188, 0.6421], ["O", 0.9365, 0.6284, 0.6165], ["O", 0.2277, 0.0051, 0.5657], ["O", 0.1236, 0.606, 0.9907], ["O", 0.2336, 0.2421, 0.6203], ["O", 0.5342, 0.7218, 0.7052], ["O", 0.8169, 0.3098, 0.6047], ["Hf", 0.5237, 0.9543, 0.837], ["O", 0.7303, 0.7371, 0.5925], ["O", 0.9335, 0.1981, 0.8559], ["O", 0.0824, 0.0091, 0.493], ["O", 0.2933, 0.5721, 0.8522], ["Ti", 0.4386, 0.8369, 0.7265], ["O", 0.754, 0.872, 0.9552], ["O", 0.4887, 0.1044, 0.5907], ["O", 0.8685, 0.4092, 0.8733], ["O", 0.062, 0.5362, 0.5083], ["O", 0.3949, 0.3697, 0.472], ["Ti", 0.4604, 0.5114, 0.5701], ["O", 0.6958, 0.2926, 0.9001], ["O", 0.0834, 0.4064, 0.8253], ["O", 0.4973, 0.2327, 0.9525], ["Hf", 0.1706, 0.7238, 0.7282], ["O", 0.2571, 0.0219, 0.9515], ["O", 0.1729, 0.0827, 0.8116], ["O", 0.1591, 0.3335, 0.7124], ["O", 0.6394, 0.4325, 0.8273], ["O", 0.675, 0.0882, 0.7468], ["Hf", 0.593, 0.2572, 0.8254], ["O", 0.3428, 0.6972, 0.7458], ["O", 0.4734, 0.8848, 0.7806], ["O", 0.9891, 0.245, 0.7675], ["Ti", 0.246, 0.8799, 0.6358], ["Hf", 0.1611, 0.1938, 0.7559], ["Hf", 0.4962, 0.1472, 0.738], ["O", 0.0447, 0.6153, 0.6963], ["Hf", 0.6256, 0.1354, 0.9211], ["O", 0.1571, 0.5513, 0.7583], ["O", 0.5447, 0.9736, 0.9141], ["O", 0.7006, 0.8903, 0.8549], ["Hf", 0.1509, 0.6351, 0.5515], ["O", 0.8883, 0.3843, 0.4774], ["O", 0.4811, 0.2105, 0.6727], ["Ti", 0.5403, 0.0728, 0.6429], ["O", 0.3818, 0.391, 0.5994], ["O", 0.3169, 0.1736, 0.7231], ["O", 0.3631, 0.9013, 0.4786], ["O", 0.8818, 0.0344, 0.7922], ["O", 0.4776, 0.6377, 0.6038], ["O", 0.5005, 0.9909, 0.7018], ["O", 0.4892, 0.0772, 0.5037], ["O", 0.8983, 0.4536, 0.771], ["Hf", 0.249, 0.4701, 0.8048], ["Hf", 0.6893, 0.483, 0.8898], ["O", 0.7, 0.5092, 0.9544], ["O", 0.3611, 0.002, 0.8652], ["Ti", 0.9408, 0.7199, 0.6648], ["Hf", 0.322, 0.298, 0.6717], ["Hf", 0.4083, 0.9904, 0.5521], ["O", 0.5221, 0.8595, 0.5482], ["O", 0.602, 0.4239, 0.5813], ["Hf", 0.5642, 0.791, 0.6024], ["O", 0.3981, 0.9018, 0.6177], ["Hf", 0.2278, 0.3705, 0.5696], ["Hf", 0.8374, 0.2311, 0.6635], ["O", 0.6561, 0.0968, 0.9834], ["O", 0.2961, 0.5331, 0.5441], ["Ti", 0.8747, 0.2594, 0.9045], ["O", 0.5247, 0.5404, 0.5136], ["O", 0.6174, 0.5149, 0.7186], ["O", 0.8849, 0.8844, 0.4745], ["O", 0.2835, 0.7651, 0.9197], ["Hf", 0.3707, 0.9109, 0.9221], ["O", 0.7124, 0.8408, 0.7381], ["O", 0.461, 0.1203, 0.8028], ["O", 0.5189, 0.7292, 0.9509], ["Hf", 0.9605, 0.4407, 0.6057], ["Hf", 0.0274, 0.4527, 0.725], ["Ti", 0.841, 0.6737, 0.5598], ["O", 0.3673, 0.366, 0.9907], ["Hf", 0.7278, 0.965, 0.6957], ["Hf", 0.6516, 0.798, 0.9086], ["O", 0.7663, 0.6943, 0.5074], ["Hf", 0.388, 0.6408, 0.8972], ["O", 0.3559, 0.4632, 0.6832], ["O", 0.1959, 0.7642, 0.5072], ["O", 0.9917, 0.1462, 0.6492], ["Ti", 0.9434, 0.3499, 0.8205], ["O", 0.8053, 0.1002, 0.9143], ["O", 0.8181, 0.6602, 0.6928], ["O", 0.948, 0.3955, 0.668], ["Hf", 0.712, 0.4336, 0.7656], ["O", 0.1258, 0.5043, 0.5972], ["O", 0.9916, 0.0038, 0.5784], ["O", 0.2662, 0.2865, 0.7997], ["O", 0.4673, 0.254, 0.8712], ["O", 0.2586, 0.2749, 0.8946], ["O", 0.9768, 0.9283, 0.8566], ["Hf", 0.0865, 0.9006, 0.5437], ["O", 0.7713, 0.2677, 0.8022], ["Ti", 0.8204, 0.1658, 0.7588]]}, "structure_after_r2scan": {"lattice_angstrom": [[11.361, 0.0, 0.0], [0.0, 11.361, 0.0], [0.0, 0.0, 30.998]], "sites_fractional": [["Ge", 0.9861, 0.9837, 0.4477], ["Ge", 0.2708, 0.2739, 0.4606], ["Ge", 0.9922, 0.4883, 0.4574], ["Ge", 0.2619, 0.7883, 0.455], ["Ge", 0.473, 0.9954, 0.4544], ["Ge", 0.7681, 0.2895, 0.4592], ["Ge", 0.4833, 0.4918, 0.4611], ["Ge", 0.7845, 0.7714, 0.4574], ["Ge", 0.129, 0.377, 0.4135], ["Ge", 0.3676, 0.1321, 0.4104], ["Ge", 0.1244, 0.8777, 0.4041], ["Ge", 0.3736, 0.6331, 0.4165], ["Ge", 0.6257, 0.3902, 0.4133], ["Ge", 0.8677, 0.1351, 0.4146], ["Ge", 0.6262, 0.8768, 0.4174], ["Ge", 0.882, 0.6284, 0.4116], ["Ge", 0.0012, 0.2515, 0.3677], ["Ge", 0.2522, 0.0052, 0.3636], ["Ge", 0.0013, 0.7469, 0.3634], ["Ge", 0.2525, 0.5046, 0.3679], ["Ge", 0.5034, 0.2552, 0.3676], ["Ge", 0.7477, 0.002, 0.3684], ["Ge", 0.5026, 0.7517, 0.3687], ["Ge", 0.7535, 0.5048, 0.3662], ["Ge", 0.125, 0.125, 0.3207], ["Ge", 0.375, 0.375, 0.3207], ["Ge", 0.125, 0.625, 0.3207], ["Ge", 0.375, 0.875, 0.3207], ["Ge", 0.625, 0.125, 0.3207], ["Ge", 0.875, 0.375, 0.3207], ["Ge", 0.625, 0.625, 0.3207], ["Ge", 0.875, 0.875, 0.3207], ["Ge", 0.0, 0.0, 0.2749], ["Ge", 0.25, 0.25, 0.2749], ["Ge", 0.0, 0.5, 0.2749], ["Ge", 0.25, 0.75, 0.2749], ["Ge", 0.5, 0.0, 0.2749], ["Ge", 0.75, 0.25, 0.2749], ["Ge", 0.5, 0.5, 0.2749], ["Ge", 0.75, 0.75, 0.2749], ["Ge", 0.125, 0.375, 0.2291], ["Ge", 0.375, 0.125, 0.2291], ["Ge", 0.125, 0.875, 0.2291], ["Ge", 0.375, 0.625, 0.2291], ["Ge", 0.625, 0.375, 0.2291], ["Ge", 0.875, 0.125, 0.2291], ["Ge", 0.625, 0.875, 0.2291], ["Ge", 0.875, 0.625, 0.2291], ["Ge", 0.0, 0.25, 0.1833], ["Ge", 0.25, 0.0, 0.1833], ["Ge", 0.0, 0.75, 0.1833], ["Ge", 0.25, 0.5, 0.1833], ["Ge", 0.5, 0.25, 0.1833], ["Ge", 0.75, 0.0, 0.1833], ["Ge", 0.5, 0.75, 0.1833], ["Ge", 0.75, 0.5, 0.1833], ["Ge", 0.125, 0.125, 0.1374], ["Ge", 0.375, 0.375, 0.1374], ["Ge", 0.125, 0.625, 0.1374], ["Ge", 0.375, 0.875, 0.1374], ["Ge", 0.625, 0.125, 0.1374], ["Ge", 0.875, 0.375, 0.1374], ["Ge", 0.625, 0.625, 0.1374], ["Ge", 0.875, 0.875, 0.1374], ["Ge", 0.0009, 0.9991, 0.0903], ["Ge", 0.2427, 0.2556, 0.0911], ["Ge", 0.0039, 0.4962, 0.09], ["Ge", 0.2527, 0.7464, 0.0917], ["Ge", 0.5026, 0.9979, 0.0931], ["Ge", 0.7548, 0.2391, 0.0897], ["Ge", 0.5004, 0.4997, 0.0916], ["Ge", 0.7524, 0.7458, 0.092], ["Ge", 0.1243, 0.3786, 0.0389], ["Ge", 0.3721, 0.1248, 0.0514], ["Ge", 0.1275, 0.873, 0.0455], ["Ge", 0.373, 0.6213, 0.0447], ["Ge", 0.6222, 0.3674, 0.0483], ["Ge", 0.8785, 0.1105, 0.0395], ["Ge", 0.6279, 0.8705, 0.0487], ["Ge", 0.8652, 0.6126, 0.0447], ["Ge", 0.9748, 0.267, 0.9957], ["Ge", 0.2705, 0.9894, 0.0051], ["Ge", 0.0254, 0.7132, 0.0066], ["Ge", 0.251, 0.5113, 0.9938], ["Ge", 0.4715, 0.2656, 0.007], ["Ge", 0.7404, 0.981, 0.9968], ["Ge", 0.4869, 0.7655, 0.0044], ["Ge", 0.7544, 0.4691, 0.0006], ["O", 0.0943, 0.8084, 0.7734], ["O", 0.2843, 0.8313, 0.6898], ["O", 0.9984, 0.2384, 0.9408], ["O", 0.3947, 0.892, 0.9912], ["Ti", 0.6878, 0.6851, 0.7303], ["Hf", 0.3848, 0.3626, 0.9196], ["Hf", 0.0451, 0.9607, 0.7979], ["Hf", 0.4364, 0.5554, 0.7268], ["O", 0.7081, 0.6572, 0.8839], ["O", 0.1744, 0.7737, 0.5923], ["O", 0.7264, 0.6147, 0.7781], ["Hf", 0.8285, 0.0259, 0.855], ["O", 0.7056, 0.2753, 0.5112], ["O", 0.3982, 0.4755, 0.7792], ["O", 0.8249, 0.4971, 0.5577], ["O", 0.981, 0.7402, 0.546], ["Ti", 0.0057, 0.9876, 0.6803], ["Hf", 0.091, 0.124, 0.5959], ["O", 0.7802, 0.297, 0.7181], ["O", 0.4975, 0.4941, 0.8983], ["O", 0.8511, 0.3581, 0.9806], ["O", 0.1492, 0.006, 0.6454], ["O", 0.0671, 0.819, 0.6792], ["O", 0.0423, 0.2928, 0.5764], ["O", 0.8708, 0.8868, 0.6673], ["Ti", 0.7174, 0.3702, 0.559], ["O", 0.2973, 0.5217, 0.9385], ["O", 0.6409, 0.1045, 0.8494], ["O", 0.8615, 0.0803, 0.7056], ["O", 0.4821, 0.796, 0.8706], ["Hf", 0.3033, 0.1743, 0.845], ["O", 0.235, 0.2629, 0.5156], ["O", 0.6859, 0.124, 0.653], ["O", 0.5627, 0.298, 0.7595], ["O", 0.074, 0.0336, 0.7324], ["O", 0.6197, 0.9156, 0.6407], ["O", 0.9257, 0.6213, 0.6154], ["O", 0.22, 0.9992, 0.5635], ["O", 0.1192, 0.6126, 0.9842], ["O", 0.2282, 0.2311, 0.6171], ["O", 0.5252, 0.7237, 0.7072], ["O", 0.8081, 0.3057, 0.6028], ["Hf", 0.5201, 0.9584, 0.836], ["O", 0.7234, 0.736, 0.59], ["O", 0.9255, 0.2054, 0.855], ["O", 0.0831, 0.0072, 0.4905], ["O", 0.2868, 0.5826, 0.8503], ["Ti", 0.4262, 0.8358, 0.7268], ["O", 0.7531, 0.8773, 0.9538], ["O", 0.4802, 0.1018, 0.5893], ["O", 0.8598, 0.4152, 0.873], ["O", 0.0583, 0.5315, 0.506], ["O", 0.3979, 0.3624, 0.4619], ["Ti", 0.4512, 0.5057, 0.5705], ["O", 0.6906, 0.2989, 0.9019], ["O", 0.0761, 0.4164, 0.8304], ["O", 0.4893, 0.2354, 0.9505], ["Hf", 0.1585, 0.7171, 0.7267], ["O", 0.2557, 0.0272, 0.9508], ["O", 0.1703, 0.0803, 0.8088], ["O", 0.1556, 0.3265, 0.7053], ["O", 0.6351, 0.4343, 0.826], ["O", 0.6666, 0.0861, 0.7463], ["Hf", 0.5858, 0.2606, 0.8228], ["O", 0.3315, 0.6972, 0.7465], ["O", 0.4657, 0.8874, 0.7802], ["O", 0.9988, 0.2686, 0.764], ["Ti", 0.2394, 0.8731, 0.6336], ["Hf", 0.1584, 0.1927, 0.7525], ["Hf", 0.4874, 0.1489, 0.7357], ["O", 0.0306, 0.6081, 0.6958], ["Hf", 0.6217, 0.1394, 0.9202], ["O", 0.15, 0.5409, 0.756], ["O", 0.5424, 0.9771, 0.9128], ["O", 0.699, 0.8977, 0.8539], ["Hf", 0.1468, 0.6302, 0.5492], ["O", 0.8875, 0.3818, 0.4737], ["O", 0.4759, 0.2098, 0.6702], ["Ti", 0.5323, 0.0711, 0.6415], ["O", 0.3655, 0.3919, 0.6032], ["O", 0.3141, 0.1759, 0.721], ["O", 0.3589, 0.8985, 0.4765], ["O", 0.8812, 0.0438, 0.7911], ["O", 0.4715, 0.6357, 0.6017], ["O", 0.4918, 0.9906, 0.7007], ["O", 0.4824, 0.0754, 0.5022], ["O", 0.8925, 0.4583, 0.7714], ["Hf", 0.239, 0.472, 0.8055], ["Hf", 0.6825, 0.4875, 0.8885], ["O", 0.6942, 0.5182, 0.9535], ["O", 0.3587, 0.0078, 0.8643], ["Ti", 0.9315, 0.7126, 0.664], ["Hf", 0.3178, 0.3014, 0.6671], ["Hf", 0.4017, 0.9882, 0.5502], ["O", 0.5165, 0.8581, 0.5461], ["O", 0.5879, 0.4138, 0.5834], ["Hf", 0.5582, 0.7892, 0.6001], ["O", 0.3903, 0.8975, 0.6153], ["Hf", 0.2174, 0.3638, 0.5684], ["Hf", 0.8308, 0.228, 0.6617], ["O", 0.6494, 0.1009, 0.9825], ["O", 0.291, 0.5243, 0.5426], ["Ti", 0.8682, 0.2662, 0.9045], ["O", 0.5193, 0.5268, 0.5141], ["O", 0.6095, 0.518, 0.7198], ["O", 0.8892, 0.8802, 0.4735], ["O", 0.2819, 0.7703, 0.9187], ["Hf", 0.3689, 0.9152, 0.9208], ["O", 0.7091, 0.8435, 0.7381], ["O", 0.4543, 0.1241, 0.8009], ["O", 0.517, 0.735, 0.9494], ["Hf", 0.9507, 0.4365, 0.6035], ["Hf", 0.021, 0.4374, 0.7238], ["Ti", 0.8343, 0.6698, 0.5577], ["O", 0.3607, 0.3696, 0.9888], ["Hf", 0.7208, 0.9619, 0.6936], ["Hf", 0.6502, 0.803, 0.9071], ["O", 0.7618, 0.6927, 0.5052], ["Hf", 0.3833, 0.6454, 0.8953], ["O", 0.3537, 0.4628, 0.6851], ["O", 0.191, 0.7594, 0.5047], ["O", 0.9804, 0.1372, 0.6464], ["Ti", 0.9391, 0.3589, 0.8206], ["O", 0.8009, 0.1056, 0.9137], ["O", 0.8021, 0.6601, 0.6901], ["O", 0.9415, 0.3889, 0.6655], ["Hf", 0.709, 0.4365, 0.7647], ["O", 0.1153, 0.4995, 0.5942], ["O", 0.9836, 0.9996, 0.5739], ["O", 0.2533, 0.289, 0.7979], ["O", 0.46, 0.2618, 0.8683], ["O", 0.2523, 0.279, 0.8922], ["O", 0.9735, 0.935, 0.8551], ["Hf", 0.0794, 0.896, 0.5403], ["O", 0.7666, 0.2695, 0.8005], ["Ti", 0.8048, 0.1639, 0.7569]]}, "definitions": "The barrier for holes is the channel's valence edge less the insulator's, and that for electrons is the insulator's conduction edge less the channel's. By our own rule, the glass's valence edge passes over one filled level for every 20 anions, which in oxides usually puts it 0.2 to 0.7 eV under the highest, and with nitrogen can put it further. Its conduction edge passes over up to as many empty levels that are spread over fewer than ten atoms.", "run_times": ["r²SCAN and HSE06 on the channel's crystal in our DFT code (8 atoms): 44 s on 16 vCPUs (Intel Xeon).", "melt, quench and vibrations of the glass with PET-MAD, 6 runs (99 atoms): 1,071 to 1,687 s each on 4 vCPUs (AMD EPYC, Intel Xeon).", "r²SCAN relaxation of the glass in our DFT code, 6 runs (99 atoms): 210 to 593 s each on 16 vCPUs (AMD EPYC).", "levels of the glass in our DFT code, once with HSE06 and twice with dielectric-dependent PBE0, 6 runs (99 atoms): 359 to 707 s each on 16 vCPUs (AMD EPYC, Intel Xeon).", "melt and quench of the insulator on the channel with PET-MAD, 10 runs (224 atoms): 594 to 1,054 s each on 16 vCPUs (AMD EPYC, Intel Xeon).", "r²SCAN relaxation of the stack in our DFT code, 10 runs (224 atoms): 370 to 899 s each on 16 vCPUs (AMD EPYC, Intel Xeon)."]}